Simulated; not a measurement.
{"formula": "KNa2AgBr4", "space_group": "Cmcm", "property": "spin–orbit splittings at the band edges", "method": {"name": "r²SCAN with spin–orbit coupling", "program": "dft", "known_error": "In our tests on 11 semiconductors with no atom heavier than tellurium, r²SCAN's split-off energies were typically 5% under the measured ones (in Carrier and Wei, arXiv:cond-mat/0403409), while its gaps are usually too narrow, and its spin splittings have had only one test against measurement (Sakano et al., arXiv:1205.3005)."}, "notes": ["The bands, and so the gap, were made self-consistent with spin–orbit coupling, with no atom moved.", "The crystal has an inversion, which with time reversal keeps every level twofold, so no band's spins are split.", "The remaining notes are on the crystal's structure and ground state.", "r²SCAN+rVV10 puts Cu's and Ag's filled d levels too high, so such a compound's gap is typically 1 to 2 eV too narrow, and can close."], "structure": {"cell": {"a": 4.307, "b": 14.405, "c": 14.69}, "sites": [["K", "4c", 0, 0.132, 0.25], ["Na", "8f", 0, 0.3754, 0.0536], ["Ag", "4c", 0, 0.8564, 0.25], ["Br", "4a", 0, 0, 0], ["Br", "4c", 0, 0.464, 0.25], ["Br", "8f", 0, 0.263, 0.6119]], "relaxed_in": "r²SCAN+rVV10", "starting_structure": "a calculated one from the Alexandria database"}, "values": {"r²SCAN_gap_without_the_coupling_eV": 3.46, "r²SCAN_gap_with_the_coupling_eV": 3.39, "valence_top_at": "Γ", "conduction_bottom_at": "Γ", "valence_spin_splitting_meV": 0, "valence_spin_splitting_coefficient_α_eV_Å": 0, "conduction_spin_splitting_meV": 0, "conduction_spin_splitting_coefficient_α_eV_Å": 0}, "ground_state": {"method": "r²SCAN+rVV10", "program": "dft", "energy_above_hull_meV_per_atom": 37, "magnetic_order": "none"}, "notes_on_the_results": {"notes": ["Without the coupling, neither edge is a threefold level that lies clear of the other bands, so no split-off energy is given."]}, "run_times": {"this_property": ["r²SCAN single point, 2 runs (16 atoms): 9 s (24 k-points) and 17 s (96 k-points) on 4 vCPUs (AMD EPYC).", "r²SCAN single point with band energies (16 atoms, 24 k-points, bands at 60 k-points): 12 s on 16 vCPUs (Intel Xeon).", "r²SCAN single point with band energies (16 atoms, 24 k-points, bands at 5 k-points): 10 s on 4 vCPUs (AMD EPYC).", "r²SCAN+SOC single point with band energies (16 atoms, 24 k-points, with a search for the band edges over many further k-points): 18 s on 16 vCPUs (Intel Xeon).", "Together these used 10 vCPU-minutes."]}}